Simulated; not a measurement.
{"formula": "BaMgZnS3", "space_group": "Cmcm", "property": "Bader charges", "method": {"name": "r²SCAN, with Bader's analysis of the density", "program": "our DFT code", "known_error": "In our tests on over 100 crystals, our DFT code's and VASP's mean charges of an element differed by 0.01 e in the median, and by about 0.3 e at most, in perchlorates, where our DFT code's match a calculation with all the electrons."}, "notes": ["A Bader charge is not an oxidation state: in a salt it's usually smaller, and in an alloy it also counts how the atoms share the space.", "Our own script averages the atoms' charges, and gives any maximum of the density on a bond between two like atoms of a non-metal or metalloid to those atoms.", "The remaining notes are on the crystal's structure and ground state.", "The gap in r²SCAN is typically 20 to 30% too narrow, by our tests."], "values": {"mean_charges_e": {"Ba": 1.51, "Mg": 1.71, "Zn": 0.88, "S": -1.37}, "mean_basin_volumes_Å3": {"Ba": 26.0, "Mg": 5.9, "Zn": 12.0, "S": 29.9}}, "structure": {"cell": {"a": 3.97, "b": 13.571, "c": 9.92}, "sites": [["Ba", "4c", 0, 0.2524, 0.25], ["Mg", "4a", 0, 0, 0], ["Zn", "4c", 0, 0.5325, 0.25], ["S", "4c", 0, 0.9361, 0.25], ["S", "8f", 0, 0.3737, 0.5575]], "relaxed_in": "r²SCAN", "starting_structure": "a calculated one from the Alexandria database"}, "ground_state": {"method": "r²SCAN", "program": "our DFT code", "energy_above_hull_meV_per_atom": 35, "magnetic_order": "none"}, "run_times": {"this_property": ["Our DFT code, r²SCAN single point with Bader charges (12 atoms, 144 k-points): 21 s on 4 vCPUs (AMD EPYC)."]}}